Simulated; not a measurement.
{"formula": "Gd2Pd3PtSn2", "space_group": "P3m1", "property": "magnetic ground state among collinear orders", "method": {"name": "r²SCAN", "program": "dft", "known_error": "On compounds whose moments are Gd's in our tests, it told rightly whether a magnet has a net moment or is an antiferromagnet in 74 of 88, and gave a net moment to 14 of the 68 antiferromagnets. Its competing phases and elements may have used any of our builds. Put on one zero, their energies agreed within 0.13 meV per atom in nine of ten, but about one magnetic run in fifty ended in another state."}, "notes": ["The moments are spins alone, and a site's is that within a sphere whose radius is about 0.4 of its atom's shortest bond.", "A label such as Gd1 counts that element's sites, in the structure's order.", "The values with spin–orbit coupling rest on a further run, with no atom moved and the spins started along c. All the others leave it out.", "r²SCAN can choose the wrong magnetic order in a metal."], "caution": "Some of these results are doubtful; see the notes after them.", "structure": {"cell": {"a": 4.568, "c": 9.066}, "sites": [["Gd", "1a", 0, 0, 0], ["Gd", "1b", "1/3", "2/3", 0.4966], ["Pd", "1a", 0, 0, 0.3354], ["Pd", "1a", 0, 0, 0.6651], ["Pd", "1b", "1/3", "2/3", 0.8296], ["Pt", "1b", "1/3", "2/3", 0.1625], ["Sn", "1c", "2/3", "1/3", 0.2446], ["Sn", "1c", "2/3", "1/3", 0.745]], "relaxed_in": "r²SCAN", "starting_structure": "a calculated one from the Open Quantum Materials Database"}, "values": {"magnetic_order": "ferromagnetic", "kind_of_order_is_decided_in_this_method": false, "net_moment_μB_per_formula_unit": 14.43, "magnetisation_T": 1.03, "site_moments_μB": {"Gd1": 7.07, "Gd2": 7.08, "Pt": -0.04}, "spin_polarisation_at_fermi_level_percent": -5, "with_spin_orbit": {"sizes_of_spin_moments_μB": {"Gd": 7.07}, "net_spin_moment_μB_per_formula_unit": 14.55}, "without_it_on_the_same_k_points": {"sizes_of_spin_moments_μB": {"Gd": 7.09}, "net_spin_moment_μB_per_formula_unit": 14.61}, "list_of_orders": [{"order": "parallel spins", "energy_meV_per_magnetic_atom": 0}, {"order": "spins opposed in 2/3 of the Gd1–Gd1 pairs at 4.57 Å, 2/3 of the Gd2–Gd2 pairs at 4.57 Å and 1/3 of the Gd1–Gd2 pairs at 5.22 Å", "energy_meV_per_magnetic_atom": 0.0}, {"order": "spins opposed in 2/3 of the Gd1–Gd1 pairs at 4.57 Å and none of the Gd2–Gd2 pairs at 4.57 Å", "energy_meV_per_magnetic_atom": 1.5}]}, "ground_state": {"method": "r²SCAN", "program": "dft", "energy_above_hull_meV_per_atom": 5}, "notes_on_the_results": {"notes": ["By their coarse meshes of k-points, the list's energies can be several meV off.", "The polarisation is averaged over about 0.1 eV, and is negative since it favours the minority spin.", "The magnetic order is undecided, since the lowest states are too close to rank with confidence. One of them has opposed spins and no net moment, and the values are for another.", "This is the lowest state found from nine collinear starts. The list's distances and energies, per Gd, are from rougher runs with fewer k-points, on the structure relaxed from parallel spins. With the full k-points, and relaxed only where that promised a gain, the best other state lies 0.4 meV per Gd higher. The list leaves out further states, from +2.1 up."]}}